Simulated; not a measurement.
{"guest": "Pt", "face": "tetragonal WSi₂(112)", "about": "Pt in place of Si, from the face inwards. That bears on whether it gathers at the face of a growing film of WSi2, or is buried in it. The face was cut from the crystal with a = 3.23, c = 7.86 Å, with Si outermost. Its outer atoms shift off their symmetric places, in patterns that lie within 0.02 eV a cell of one another.", "method": "Plane-wave PAW DFT in VASP 6.6.1, with its usual datasets at 450 eV. rev-vdW-DF2 made the structures, from the proposals of the learned potential PET-MAD. RPBE, BEEF-vdW and r²SCAN+rVV10 are single points on those, with all lengths scaled to each one's own lattice. The face is an ideal one, in a small cell with no other defect, and energies are electronic unless they say otherwise. The slab is W20Si48, 10.4 Å thick with its lowest 20 atoms held, in a cell of 0.83 nm² by 24 Å. Its k-mesh is 3×2 shifted for structures and 4×4 shifted for energies, which are extrapolated from a Gaussian smearing of 0.2 eV, and have a dipole correction. The slab's runs have no spin, and each state was tested for a magnet from one start in rev-vdW-DF2. Against rev-vdW-DF2's, lengths are +0.5% in RPBE, +0.0% in BEEF-vdW, -0.6% in r²SCAN+rVV10. The guest is counted from solid Pt, and the atom that it replaces from solid Si, which needn't be in equilibrium with this compound.", "search": "One Si atom was replaced in each of 4 of its planes. At each site, PET-MAD relaxed 32 starts up to 1.5 Å off the site, and DFT the lowest one or two that stayed within 2.4 Å of it and left the other atoms on theirs. Any structure in which whole planes of the film had slid was set aside, even if lower, since these values are for the unfaulted film. The guest may be lower between the atoms, on top of the face, or where a neighbour has filled the site, none of which is sought here, and nor is any barrier.", "known_errors": ["Our check against measurements, mostly quoted ones, had only lone atoms in pure metals, with no halogen and only two on a lattice site. It added the interstitials' zero-point energies. For the deepest H's energy against the enthalpy of solution in the bulk, in 14 cases (H), rev-vdW-DF2 was off by a mean 0.11 eV (24% of their mean size), and by 21% in the changes between them, which met our mark. The first figure is 42% in RPBE, 52% in BEEF-vdW and 23% in r²SCAN+rVV10. For the face's state against the deepest, beside the enthalpy of segregation, in 15 cases (C, S, Si and H), rev-vdW-DF2 was off by a mean 0.29 eV (23% of their mean size), and by 56% in the changes between them, which missed our mark. The first figure is 25% in RPBE, 25% in BEEF-vdW and 30% in r²SCAN+rVV10. Those on a lattice site were off by 0.70 eV (50%) and 0.75 eV (79%), against measurements that we had marked beforehand as weak.", "In random samples, the differences between a case's states and tops moved by a mean 0.01 eV (1% of their mean size) and at most 0.10 eV, in 174 cases, with two more k-points each way in rev-vdW-DF2. Lone atoms' formation energies then moved by a mean 0.01 eV (1% of their mean size) and at most 0.14 eV, in 171 cases. The Bader charges' grid wasn't tested.", "Our DFT code, a second code with its own datasets, differed on the energies between states and tops by a mean 0.02 eV (1% of their mean size) and at most 0.14 eV, in 122 cases, and in r²SCAN+rVV10 by a mean 0.02 eV (1% of their mean size) and at most 0.15 eV, in 122 cases. It didn't repeat the formation energies.", "On lattice sites, a larger slab moved those differences in rev-vdW-DF2 by a mean 0.11 eV (13% of their mean size) and at most 0.53 eV, in 18 cases, and the formation energies by a mean 0.09 eV (5% of their mean size) and at most 0.59 eV, in 20 cases.", "Between the atoms, a larger slab moved those differences in rev-vdW-DF2 by a mean 0.08 eV (4% of their mean size) and at most 0.37 eV, in 9 cases, and the formation energies by a mean 0.05 eV (4% of their mean size) and at most 0.20 eV, in 9 cases.", "With three times the starts, on the same potential, 1 of 119 states and 1 of 15 tops were new or over 0.05 eV lower."], "sites": [{"site_under_the_outermost_atoms_Å": 0.0, "the_guest_lies": "in the site", "formation_energy_eV": {"rev-vdW-DF2": 0.36, "RPBE": 0.12, "BEEF-vdW": 0.17, "r²SCAN+rVV10": 0.35, "range": "0.24 eV, 96% of their mean size", "signs": "agree"}, "energy_over_that_at_4.4_Å_eV": {"rev-vdW-DF2": -1.51, "RPBE": -1.73, "BEEF-vdW": -1.83, "r²SCAN+rVV10": -1.77, "range": "0.32 eV, 19% of their mean size", "signs": "agree"}, "in_rev-vdW-DF2": {"move_off_the_site_Å": 0.59, "height_over_the_clean_face's_outermost_atoms_Å": 0.05, "nearest_neighbours_Å": {"Si": [2.33, 2.58, 2.59], "W": [2.7, 2.76]}, "bader_charge_e": -0.95, "largest_move_of_a_film_atom_Å": 0.36, "it_and_its_neighbours_Å": "Pt 0.00 0.00 0.05; Si 1.72 1.51 -0.42; Si 1.65 -1.03 -1.64; Si -0.59 0.06 -2.47; W -0.62 -2.28 -1.26; W -0.60 2.38 -1.22"}}, {"site_under_the_outermost_atoms_Å": 0.5, "the_guest_lies": "in the site", "formation_energy_eV": {"rev-vdW-DF2": -0.47, "RPBE": -0.64, "BEEF-vdW": -0.55, "r²SCAN+rVV10": -0.48, "range": "0.17 eV, 32% of their mean size", "signs": "agree"}, "energy_over_that_at_4.4_Å_eV": {"rev-vdW-DF2": -2.34, "RPBE": -2.49, "BEEF-vdW": -2.55, "r²SCAN+rVV10": -2.59, "range": "0.25 eV, 10% of their mean size", "signs": "agree"}, "in_rev-vdW-DF2": {"move_off_the_site_Å": 0.38, "height_over_the_clean_face's_outermost_atoms_Å": -0.15, "nearest_neighbours_Å": {"Si": [2.37, 2.37, 2.54, 2.85], "W": [2.79, 2.79, 2.97]}, "bader_charge_e": -1.1, "largest_move_of_a_film_atom_Å": 0.35, "it_and_its_neighbours_Å": "Pt 0.00 0.00 -0.15; Si 1.96 -1.33 -0.07; Si -1.96 -1.33 -0.07; Si 0.00 2.11 -1.56; W -2.36 0.99 -1.25; W 2.36 0.99 -1.25; Si 0.00 -2.38 -1.72; W 0.00 -0.11 -3.11"}}, {"site_under_the_outermost_atoms_Å": 2.5, "the_guest_lies": "in the site", "formation_energy_eV": {"rev-vdW-DF2": 1.43, "RPBE": 1.41, "BEEF-vdW": 1.55, "r²SCAN+rVV10": 1.6, "range": "0.19 eV, 13% of their mean size", "signs": "agree"}, "energy_over_that_at_4.4_Å_eV": {"rev-vdW-DF2": -0.44, "RPBE": -0.44, "BEEF-vdW": -0.45, "r²SCAN+rVV10": -0.51, "range": "0.07 eV, 15% of their mean size", "signs": "agree"}, "in_rev-vdW-DF2": {"move_off_the_site_Å": 0.28, "height_over_the_clean_face's_outermost_atoms_Å": -2.29, "nearest_neighbours_Å": {"Si": [2.45, 2.52, 2.52, 2.59, 2.82], "W": [2.63, 2.69, 2.78, 2.78, 2.83]}, "bader_charge_e": -1.17, "largest_move_of_a_film_atom_Å": 0.57, "it_and_its_neighbours_Å": "Pt 0.00 0.00 -2.29; Si -0.55 0.03 0.10; Si -0.01 -2.09 -3.71; Si 2.24 -0.99 -1.68; Si -2.31 -0.98 -1.66; W -0.02 -2.32 -1.05; W -0.02 2.46 -1.21; W -2.29 1.32 -3.13; W 2.29 1.33 -3.14; Si 0.00 2.40 -3.76; W -0.01 0.17 -5.12"}}, {"site_under_the_outermost_atoms_Å": 4.4, "the_guest_lies": "in the site", "formation_energy_eV": {"rev-vdW-DF2": 1.87, "RPBE": 1.85, "BEEF-vdW": 2.0, "r²SCAN+rVV10": 2.12, "range": "0.27 eV, 14% of their mean size", "signs": "agree"}, "in_rev-vdW-DF2": {"move_off_the_site_Å": 0.16, "height_over_the_clean_face's_outermost_atoms_Å": -4.29, "nearest_neighbours_Å": {"Si": [2.52, 2.54, 2.57, 2.63, 2.72], "W": [2.65, 2.7, 2.77, 2.78, 2.81]}, "bader_charge_e": -1.12, "largest_move_of_a_film_atom_Å": 0.35, "it_and_its_neighbours_Å": "Pt 0.00 0.00 -4.29; Si 2.23 -1.06 -3.76; Si -2.24 -1.06 -3.76; Si -0.01 -2.15 -5.71; Si -0.03 0.06 -1.66; W -0.02 -2.33 -3.04; W -0.01 2.43 -3.12; Si -0.01 2.31 -5.72; W 2.32 1.25 -5.13; W -2.34 1.25 -5.13; W -0.01 0.11 -7.09"}}], "doubts": ["Some of these results are doubtful; see the notes after them."], "notes_on_the_results": {"doubts": ["The state at 0.0 Å isn't the lowest that was found. A structure with the guest over 2.4 Å from the site lies 0.80 eV lower, in rev-vdW-DF2 on the structures' mesh, and such structures weren't sought for themselves.", "The state at 2.5 Å isn't the lowest that was found. A structure with one of the film's atoms moved by over 1.5 Å lies 1.48 eV lower, in rev-vdW-DF2 on the structures' mesh, and such structures weren't sought for themselves."]}, "run_times": ["rev-vdW-DF2 single points on a crystal at several volumes in VASP, 3 runs (1 to 3 atoms): 327 to 395 s each on 16 vCPUs (AMD EPYC, Intel Xeon).", "RPBE single points on a crystal at several volumes in VASP, 3 runs (1 to 3 atoms): 21 to 76 s each on 16 vCPUs (AMD EPYC, Intel Xeon).", "BEEF-vdW single points on a crystal at several volumes in VASP, 3 runs (1 to 3 atoms): 395 to 552 s each on 16 vCPUs (AMD EPYC).", "r²SCAN+rVV10 single points on a crystal at several volumes in VASP, 3 runs (1 to 3 atoms): 132 to 367 s each on 16 vCPUs (AMD EPYC).", "a search with the learned potential PET-MAD, 5 runs (68 atoms): 54 to 108 s each on 16 vCPUs (AMD EPYC, Intel Xeon).", "rev-vdW-DF2 relaxation of a slab in VASP, with the learned potential PET-MAD choosing the steps, 9 runs (68 atoms): 470 to 2,258 s each on 16 vCPUs (AMD EPYC, Intel Xeon).", "rev-vdW-DF2 single point on a slab in VASP, with Bader's charges by critic2, 6 runs (68 atoms): 410 to 803 s each on 16 vCPUs (AMD EPYC, Intel Xeon).", "RPBE, BEEF-vdW and r²SCAN+rVV10 single points on a slab in VASP, 5 runs (68 atoms): 2,808 to 3,207 s each on 16 vCPUs (AMD EPYC, Intel Xeon).", "rev-vdW-DF2 test for spin in VASP, 5 runs (68 atoms): 908 to 1,333 s each on 16 vCPUs (AMD EPYC)."]}